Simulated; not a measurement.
{"subject": "Diffusion of one Mo adatom at a B step (with a triangular microfacet) of Zr(0001)", "series": ["Adatoms at a B step (with a triangular microfacet) of Zr(0001), in which the adatom changes", "Mo adatoms at a B step (with a triangular microfacet) of metals' close-packed faces, in which the substrate's metal changes"], "substrate": "The cell has Zr₁₀₈ and one adatom, in 9.55 × 22.64 Å at 90°, and is 26.2 Å high. It was cut from the hcp crystal (a = 3.185 Å in PBEsol, and r²SCAN+rVV10's c/a of 1.589), with close-packed rows along x, and its lowest 54 atoms are held. The slab is the vicinal (1 0 -1 8) face, whose straight steps have no kinks and lie only four or five rows apart. The clean slab was relaxed in each semilocal method, also from one random shake, which found nothing lower by over 0.02 eV. No other reconstruction was tried, whatever the real face does.", "method": {"PBEsol": "Plane-wave PAW in the DFT code, with a cutoff of 420 eV (the middle of a smooth one), 3 × 2 k-points shifted off Γ, Gaussian smearing of 0.15 eV extrapolated to zero, and a dipole correction. Sites and saddles were run without spin, unless a test of each found a lower magnetic state. Each site and saddle is converged to 0.03 eV/Å on DFT's own forces, and each saddle's DFT curvature along its path is negative or nearly zero, unless a doubt says otherwise. Forces had an SCF tolerance of 1e-6 eV an atom, which is looser than the default. Each energy had the default, and the program's search for lower electronic states. In a magnetic slab that search keeps the order of the slab's moments.", "r²SCAN+rVV10": "Converged in the same way at its own lattice constant (+1.5%), with a cutoff of 450 eV. Its points began at PBEsol's, and it had no search of its own for other sites or paths.", "RPBE": "Converged in the same way at its own lattice constant (+2.4%), with a cutoff of 420 eV. Its points began at PBEsol's, and it had no search of its own for other sites or paths.", "search": "The learned potential PET-MAD-S v1.6.0 and then PET-OMAD-S v1.0.0, corrected to this case's 76 PBEsol points, proposed the structures. From 22 unlike places it found 8 sites and traced 5 paths between sites. Exchange with the surface's atoms isn't covered. Every energy here is DFT's, but which sites a saddle joins, and the stability of each point in other directions, rest on that corrected potential.", "left_out": "The energies have no zero-point or thermal part, and no spin–orbit coupling. The cell is neutral, and the surface has no defects but those named."}, "known_errors": ["Against 5 measured barriers along steps, r²SCAN+rVV10's median error is 35% (0.27 eV), and against 10 measured Ehrlich–Schwoebel barriers it is 0.15 eV (120% of their mean size), with 0.68 eV the worst. PBEsol's are 39% and 136%, and RPBE's 30% and 98%. Always guessing the median measured value would err by 18% and 0.05 eV (44%), so both miss our marks. It was noticed afterwards that one measured descent probably counts from a trap at the step's brink. Counted so, r²SCAN+rVV10's median error falls to 0.10 eV (85%), which still misses. Real steps have kinks, at which descent can be easier. On flat faces, mostly of metals, r²SCAN+rVV10's barriers have a median error of 26% against 87 measurements, which misses our mark of 20%.", "Against 26 measured adsorption energies of metal atoms, nearly all on metals, r²SCAN+rVV10's median error is 26% (0.53 eV; always guessing the measured median gives 15%), and it binds too strongly in 21. That misses our mark of 10%.", "A harder search from other starts, begun on another potential, was made for 7 random cases of this sort (1 slower one had not ended, and may do worse). It changed none of 27 barriers by over 0.03 eV, and 1 more had a value in only one of the searches. Rearranged structures are only met by chance, and it met one over 0.1 eV below the usual search's lowest in none of those cases.", "In 4 random cases at steps, one more layer with a finer k-mesh and more vacuum changed barriers by a mean of 0.02 eV (4% of their mean size) and at most 0.05 eV, and adsorption energies by a mean of 0.01 eV (1% or less of their mean size) and at most 0.01 eV. It changed one case's Ehrlich–Schwoebel barriers by more, from +0.09 to -0.06 eV by a hop, and from -0.07 to -0.16 by exchange. Wider terraces weren't tried. "], "meanings": "An adsorption energy is from the clean slab and the free atom, and is negative where the atom binds. The terrace's hop runs along the step, between the first and second rows behind the edge's own. A barrier for descending counts from the lowest site at the brink, or from the terrace's if the brink has none. An Ehrlich–Schwoebel barrier is the descent's saddle less that of the terrace's hop. In an exchange the adatom takes the place of an atom of the edge, and pushes it out to the step's foot. Exchange on the terrace and along the foot isn't covered, though on some (100) faces it is the terrace's easier move.", "doubts": ["Some of these results are doubtful; see the notes after them."], "energies_eV": {"barrier for hopping along the step's foot": {"PBEsol": 0.255, "r²SCAN+rVV10": 0.226, "RPBE": 0.223}, "energy at the step's foot, from the terrace": {"r²SCAN+rVV10": -1.339}, "adsorption energy at the step's foot": {"PBEsol": -6.257, "r²SCAN+rVV10": -5.015, "RPBE": -4.925}, "adsorption energy in the rearranged structure": {"PBEsol": -6.867}}, "not_found": ["PBEsol has no barrier for descending by a hop, as the paths that were tried lead down into a rearranged structure."], "agreement_between_methods": ["The barrier for hopping along the step's foot spans 0.032 eV among these 3 methods, or 14% of their mean size.", "The adsorption energy at the step's foot spans 1.332 eV among these 3 methods, or 25% of their mean size.", "They agree on the sign of each energy that more than one of them gives."], "sites_and_saddles_in_PBEsol": {"terrace site": {"nearest_neighbours_A": "1 Zr at 2.47, 2 Zr at 2.53", "distance_beyond_the_edge's_row_A": -3.75, "height_over_the_edge's_row_A": 1.72, "most_displaced_atom_of_the_slab": "Zr, by 0.15 Å", "adatom's_Hirshfeld_moment_muB": 0.0, "change_in_the_work_function_eV": -0.04}, "saddle on the terrace": {"nearest_neighbours_A": "2 Zr at 2.45, 1 Zr at 2.48", "distance_beyond_the_edge's_row_A": -4.18, "height_over_the_edge's_row_A": 1.43, "most_displaced_atom_of_the_slab": "Zr, by 0.52 Å", "adatom's_Hirshfeld_moment_muB": 0.0, "change_in_the_work_function_eV": -0.05, "adatom's_rough_share_of_the_motion_along_the_path": 0.39}, "site at the step's foot": {"nearest_neighbours_A": "1 Zr at 2.46, 1 Zr at 2.57, 1 Zr at 2.62", "distance_beyond_the_edge's_row_A": 2.0, "height_over_the_edge's_row_A": -0.52, "most_displaced_atom_of_the_slab": "Zr, by 0.32 Å", "adatom's_Hirshfeld_moment_muB": 0.0, "change_in_the_work_function_eV": 0.05, "atoms_around_the_adatom_A": "Mo 0.00 0.00 0.00; Zr -0.76 -2.33 0.23; Zr 0.90 -0.76 -2.29; Zr -0.76 1.99 -1.52; Zr 2.27 -1.93 0.04; Zr -2.24 -0.74 -1.88; Zr 2.32 1.73 -1.28"}, "saddle along the step's foot": {"energy_over_the_terrace_site_eV": -1.105, "nearest_neighbours_A": "1 Zr at 2.47, 1 Zr at 2.66, 1 Zr at 2.67, 1 Zr at 2.80, 1 Zr at 2.81", "distance_beyond_the_edge's_row_A": 2.05, "height_over_the_edge's_row_A": -0.54, "most_displaced_atom_of_the_slab": "Zr, by 0.24 Å", "adatom's_Hirshfeld_moment_muB": 0.0, "change_in_the_work_function_eV": 0.08, "adatom's_rough_share_of_the_motion_along_the_path": 0.63, "atoms_around_the_adatom_A": "Mo 0.00 0.00 0.00; Zr -0.02 -0.87 -2.32; Zr 1.50 -2.20 0.13; Zr -1.53 -2.19 0.13; Zr 1.58 1.86 -1.38; Zr -1.60 1.86 -1.37; Zr 3.16 -0.85 -1.96; Zr -3.20 -0.85 -1.97"}, "rearranged structure": {"energy_over_the_terrace_site_eV": -1.97, "nearest_neighbours_A": "1 Zr at 2.55, 1 Zr at 2.59, 1 Zr at 2.66, 1 Zr at 2.68, 1 Zr at 2.81, 1 Zr at 2.97", "distance_beyond_the_edge's_row_A": -0.44, "height_over_the_edge's_row_A": -0.21, "most_displaced_atom_of_the_slab": "Zr, by 2.04 Å, with its neighbours 1 Mo at 2.55, 1 Zr at 2.87, 1 Zr at 2.98, 1 Zr at 3.08 Å", "adatom's_Hirshfeld_moment_muB": 0.0, "change_in_the_work_function_eV": -0.05, "atoms_around_the_adatom_A": "Mo 0.00 0.00 0.00; Zr 0.61 2.40 0.61; Zr -2.53 0.38 0.43; Zr -1.04 -2.44 -0.09; Zr 0.72 -1.09 -2.34; Zr -1.09 1.79 -1.88; Zr 2.96 0.13 0.17; Zr 2.05 1.79 -1.93; Zr 2.20 -2.57 -0.12; Zr -2.43 -0.97 -2.31"}}, "clean_surface": {"work_function_eV": {"PBEsol": 3.9, "r²SCAN+rVV10": 3.82, "RPBE": 3.65}, "largest_Hirshfeld_moment_of_an_atom_muB": {"PBEsol": 0.0, "r²SCAN+rVV10": 0.97, "RPBE": 0.48}}, "free_atom": {"moment_muB": {"PBEsol": 6.0, "r²SCAN+rVV10": 6.0, "RPBE": 6.0}}, "notes_on_the_results": {"doubts": ["The search met a structure in which the atom has gone beneath the surface, or displaced or reacted with its atoms, and which is 0.61 eV lower in PBEsol. So any barriers are those of a metastable adatom, and the barrier to that structure, which wasn't calculated, may be lower.", "In PBEsol a path between sites leads down into a rearranged structure, on the corrected potential. It wasn't counted as a hop, so the atom may well sink or react before it hops, and no rates are given.", "For the terrace site, saddle on the terrace, site at the step's foot, saddle along the step's foot and clean slab, the program warned in RPBE that it couldn't confirm the electronic state as the lowest.", "The clean slab is magnetic in r²SCAN+rVV10 (up to 0.97 μB on an atom) and RPBE (up to 0.48 μB on an atom), but not in PBEsol. That magnetism may be an error of the functional, which its values then carry."]}, "run_times": ["r²SCAN+rVV10 relaxation of a bulk metal in the DFT code (2 atoms): 15 s on 8 vCPUs (AMD EPYC).", "r²SCAN+rVV10 relaxation of a clean slab (108 atoms): 308 s on one H100.", "PBEsol relaxation of a bulk metal in the DFT code (2 atoms): 10 s on 8 vCPUs (AMD EPYC).", "PBEsol relaxation of a clean slab, 2 runs (108 atoms): 24 to 37 s each on one H100.", "search for sites and paths on the learned potential PET-MAD-S v1.6.0 (109 atoms): 1,779 s on 8 vCPUs (AMD EPYC).", "PBEsol single points that steer the search in the DFT code, 15 runs (109 atoms): 12 to 31 s each on one H100.", "search for sites and paths on the learned potential PET-OMAD-S v1.0.0, corrected to the DFT points so far (109 atoms): 841 s on 16 vCPUs (AMD EPYC).", "search for sites and paths on the learned potential PET-OMAD-S v1.0.0, corrected to the DFT points so far, 4 runs (109 atoms): 224 to 762 s each on 8 vCPUs (AMD EPYC, Intel Xeon).", "PBEsol points that settle a minimum, and its search for lower states, in the DFT code, 5 runs (109 atoms): 44 to 63 s each on one H100.", "PBEsol points that settle a saddle, and its search for lower states, in the DFT code, 5 runs (109 atoms): 58 to 93 s each on one H100.", "PBEsol single point of a clean slab, with the search for lower states, in the DFT code (108 atoms): 32 s on one H100.", "PBEsol states of a free atom in the DFT code (1 atoms): 10 s on 8 vCPUs (AMD EPYC).", "PBEsol single points for the adatom's vibrations in the DFT code, 2 runs (109 atoms): 27 to 29 s each on one H100.", "r²SCAN+rVV10 single point of a clean slab, with the search for lower states, in the DFT code (108 atoms): 64 s on one H100.", "r²SCAN+rVV10 states of a free atom in the DFT code (1 atoms): 25 s on 8 vCPUs (AMD EPYC).", "r²SCAN+rVV10 points that settle a minimum, and its search for lower states, in the DFT code, 2 runs (109 atoms): 154 to 234 s each on one H100.", "r²SCAN+rVV10 points that settle a saddle, and its search for lower states, in the DFT code, 2 runs (109 atoms): 153 to 214 s each on one H100.", "RPBE relaxation of a bulk metal in the DFT code (2 atoms): 9 s on 8 vCPUs (AMD EPYC).", "RPBE relaxation of a clean slab, 2 runs (108 atoms): 90 to 130 s each on one H100.", "RPBE single point of a clean slab, with the search for lower states, in the DFT code (108 atoms): 110 s on one H100.", "RPBE states of a free atom in the DFT code (1 atoms): 9 s on 8 vCPUs (AMD EPYC).", "RPBE points that settle a minimum, and its search for lower states, in the DFT code, 2 runs (109 atoms): 151 to 157 s each on one H100.", "RPBE points that settle a saddle, and its search for lower states, in the DFT code, 2 runs (109 atoms): 153 to 177 s each on one H100."]}